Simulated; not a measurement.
{"formula": "V3FeGa2", "space_group": "Cmmm", "property": "plasma frequency and Fermi velocity", "method": {"name": "r²SCAN", "program": "The DFT code and BoltzTraP2 26.3.1", "known_error": "In our tests on 28 metals, its plasma frequencies missed the measured ones by 13% in the median and were mostly too high, most of all in the magnets Fe and FeSn, at 1.7 and 2.6 times the measured."}, "notes": ["BoltzTraP2 interpolated the bands from 305 irreducible k-points. The sums over the Fermi surface are at 300 K, without spin–orbit coupling. The plasma frequency is Drude's, unscreened. All electrons are taken to have one mean free path λ, which isn't calculated. Correlations that make electrons heavier are left out.", "These are the figures of the magnetic order that is given, and can change much with that order.", "The remaining notes are on the crystal's structure and ground state.", "r²SCAN puts the magnetic metals Cr, Fe and Co too low in energy beside many of their compounds, so one that has been made can seem unstable, most of all where that element is among its competing phases.", "r²SCAN can give a metal moments that are too large, or that the real one lacks, and can choose the wrong order."], "structure": {"cell": {"a": 3.975, "b": 10.277, "c": 8.042}, "sites": [["V", "4k", 0, 0, 0.2463], ["V", "8n", 0, 0.3298, 0.2496], ["Fe", "4i", 0, 0.1668, 0], ["Ga", "2b", 0.5, 0, 0], ["Ga", "2c", 0.5, 0, 0.5], ["Ga", "4j", 0, 0.1655, 0.5]], "relaxed_in": "r²SCAN", "starting_structure": "a calculated one from the Alexandria database"}, "values": {"plasma_frequency_eV": 1.98, "rms_fermi_velocity_1e5_m_per_s": 2.29, "resistivity_times_mean_free_path_1e-16_ohm_m2": 30.5, "lowest_plasma_frequency_eV": 1.77, "highest_plasma_frequency_eV": 2.14, "resistivity_times_mean_free_path_along_best_axis_1e-16_ohm_m2": 26.8, "resistivity_times_mean_free_path_along_worst_axis_1e-16_ohm_m2": 36.4}, "ground_state": {"method": "r²SCAN", "program": "dft", "energy_above_hull_meV_per_atom": 59, "magnetic_order": "antiferromagnetic"}, "notes_on_the_results": {"notes": ["The plasma frequency is 2.14 eV along a, 2.01 along b and 1.77 along c, with a root mean square of 1.98. On their own k-mesh, these sums have 0.39 states per eV and atom at the Fermi level.", "The resistivity times λ is 26.8 × 10⁻¹⁶ Ω m² along a, 29.7 along b and 36.4 along c, with a harmonic mean of 30.5."]}, "run_times": {"this_property": ["r²SCAN single point with band energies, 5 runs (24 atoms, 320 k-points, spin-polarised): from 53 s (bands at 123 k-points) to 3.4 min (bands at 320 k-points) on 16 vCPUs, summing to 10 min.", "BoltzTraP2, band interpolation and Boltzmann transport, 3 runs (24 atoms, 22 bands): from 6 s (48 irreducible k-points) to 8 s (305 irreducible k-points) on 4 vCPUs (AMD EPYC), summing to 20 s.", "Together these used 2.8 vCPU-hours."]}}